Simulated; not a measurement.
{"formula": "AgNb3VS8", "space_group": "R3m", "property": "magnetic ground state among collinear orders", "method": {"name": "r²SCAN+rVV10", "program": "dft", "known_error": "On metals of V to Ni other than oxides and halides in our tests, it told rightly whether a magnet has a net moment or is an antiferromagnet in 82 of 96, made strong magnets' net moments 14% too large on average, and gave moments to 13 of 22 that have no magnetic order. Its competing phases and elements may have used any of our builds. Put on one zero, their energies agreed within 0.13 meV per atom in nine of ten, but about one magnetic run in fifty ended in another state."}, "notes": ["The moments are spins alone, and a site's is that within a sphere whose radius is about 0.4 of its atom's shortest bond.", "A label such as Nb2 counts that element's sites, in the structure's order.", "Moments that are too large can reverse the polarisation's sign, as they do in iron.", "In our tests, without rVV10, r²SCAN made most magnetic metals' net moments too large, a few by over half. A weak moment can be several times too large, and even a large one may not be real.", "Without a U, r²SCAN+rVV10 can turn an insulating sulfide or selenide with moments into a metal, as r²SCAN did GaV₄S₈ in our tests, though most such metals had no gap in HSE06 either."], "caution": "Some of these results are doubtful; see the notes after them.", "values": {"magnetic_order": "ferromagnetic", "kind_of_order_is_decided_in_this_method": false, "net_moment_μB_per_formula_unit": 2.0, "magnetisation_T": 0.096, "site_moments_μB": {"Nb2": 0.44, "Nb3": 0.06, "V": 1.02, "S3": -0.09, "S4": -0.09}, "spin_polarisation_at_fermi_level_percent": -27, "list_of_orders": [{"order": "parallel spins", "energy_meV_per_magnetic_atom": 0}, {"order": "spins opposed in none of the V–V pairs at 3.32 Å, none of the Nb2–V pairs at 6.34 Å and all at 19.33 Å", "energy_meV_per_magnetic_atom": 0.0}, {"order": "spins opposed in none of the V–V pairs at 3.32 Å, all of the Nb2–V pairs at 6.34 Å and none at 19.33 Å", "energy_meV_per_magnetic_atom": 1.3}]}, "structure": {"cell": {"a": 3.32, "c": 75.868}, "sites": [["Ag", "3a", 0, 0, 0], ["Nb", "3a", 0, 0, 0.0457], ["Nb", "3a", 0, 0, 0.5357], ["Nb", "3a", 0, 0, 0.6143], ["V", "3a", 0, 0, 0.1227], ["S", "3a", 0, 0, 0.1817], ["S", "3a", 0, 0, 0.223], ["S", "3a", 0, 0, 0.4371], ["S", "3a", 0, 0, 0.4751], ["S", "3a", 0, 0, 0.6913], ["S", "3a", 0, 0, 0.7325], ["S", "3a", 0, 0, 0.9275], ["S", "3a", 0, 0, 0.9683]], "relaxed_in": "r²SCAN+rVV10", "starting_structure": "a calculated one, made by putting other elements into a structure from the Materials Project or the Crystallography Open Database and relaxing it with the learned potential PET-OMat"}, "ground_state": {"method": "r²SCAN+rVV10", "program": "dft", "energy_above_hull_meV_per_atom": 46}, "notes_on_the_results": {"notes": ["By their coarse meshes of k-points, the list's energies can be several meV off.", "The polarisation is averaged over about 0.1 eV, and is negative since it favours the minority spin.", "The crystal's relaxation moved far from the starting structure.", "The magnetic order is undecided, since the lowest states are too close to rank with confidence. One of them has opposed spins and no net moment, and the values are for another.", "No state is clearly lower than this one, of those found from 19 collinear starts. The list's distances and energies, per magnetic atom, are from rougher runs with fewer k-points, on the structure relaxed from parallel spins. With the two compared states relaxed and with the full k-points, the best other state lies 0.2 meV per magnetic atom lower. That is so slight that parallel spins are shown by convention. The list leaves out further states, from +1.5 up. The atoms that count as magnetic here are 1/3 of the Nb and all of the V.", "The Nb and V ions lie on a symmetry axis and, by a rough count from the net moment, may have their d level partly filled. Uniform strains that split it led to no clearly lower state, but no run started from a Jahn–Teller distortion that alternates from ion to ion. So r²SCAN+rVV10 could have missed a gap that needs such a distortion, or an order of the orbitals or charges."]}}